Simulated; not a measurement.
{"formula": "Ni4PdAu", "space_group": "F-43m", "property": "orbital make-up of the electronic states", "method": {"name": "r²SCAN, with Löwdin's projections of the states", "program": "our DFT code", "known_error": "In our tests on 61 crystals, our DFT code and VASP agreed within 0.05 eV on a centre and 1 point on a share nine times in ten, but another choice of orbitals often changes a share by 10 to 60% of itself, and typically moves a centre by 0.1 eV, or by 0.3 for an early metal's d and 0.7 for a metal's p."}, "notes": ["Our DFT code projects the states on free atoms' orbitals, made orthogonal by Löwdin's method, and our own script averages over energy, so counts and shares are approximate.", "A shell's centre is the mean energy of the middle 80% of its filled states, over all its element's atoms, and its marks are the means around their 10% and 90% points. Its count includes its share of the bonds, so a formally empty shell has one too.", "Energies are from the Fermi level, and states are counted down to −12 eV. A shell may have gaps between its marks, so its centre is a mean and needn't be a level. Weight in a distant band can pull a mark far out, and the centre too.", "Densities of states are of both spins, and are converged to about 5%, except beside narrow peaks and in dips. Those at the Fermi level are averaged over about 0.1 eV, so beside a steep edge they take in its tail.", "The rest of the states lies in shells that aren't named, such as most elements' outer s, or in no orbital, as between the atoms. Most metals' empty p shells aren't projected on, so their neighbours' counts and shares take in part of that weight.", "These states are calculated without spin–orbit coupling, which would split Au 5d.", "The remaining notes are on the crystal's structure and ground state.", "r²SCAN can give a metal moments that are too large, or that the real one lacks, and can choose the wrong order."], "values": {"filled_shells": {"Ni 3d": {"electrons_per_atom": 8.8, "centre_eV": -1.84, "lower_mark_eV": -4.0, "upper_mark_eV": -0.4}, "Pd 4d": {"electrons_per_atom": 9.4, "centre_eV": -2.78, "lower_mark_eV": -5.0, "upper_mark_eV": -0.7}, "Au 5d": {"electrons_per_atom": 9.7, "centre_eV": -4.7, "lower_mark_eV": -5.8, "upper_mark_eV": -1.8}}, "states_at_the_fermi_level_per_eV_per_atom": 0.89, "mean_states_per_eV_per_atom_in_ranges_from_the_fermi_level": {"−1.5 to 0 eV": 2.22, "−0.3 to 0 eV": 1.51, "0 to 0.3 eV": 0.78, "0 to 1.5 eV": 0.56}, "shares_at_the_fermi_level_percent": {"Ni 3d": 76, "Pd 4d": 11, "Au 5d": 3, "the rest": 10}, "states_at_the_fermi_level_per_eV_per_atom_of_its_element": {"Ni 3d": 1.01, "Pd 4d": 0.58, "Au 5d": 0.17}}, "structure": {"cell": {"a": 6.675}, "sites": [["Ni", "16e", 0.6253, 0.6253, 0.6253], ["Pd", "4a", 0, 0, 0], ["Au", "4c", 0.25, 0.25, 0.25]], "relaxed_in": "r²SCAN", "starting_structure": "a calculated one from the Alexandria database"}, "ground_state": {"method": "r²SCAN", "program": "our DFT code", "energy_above_hull_meV_per_atom": 126, "magnetic_order": "ferromagnetic"}, "notes_on_the_results": {"notes": ["Within 1.5 eV of the Fermi level the density of states, per eV and atom and averaged over about 0.1 eV, is highest (3.02) at −0.85 eV. It stays above half of that from −1.43 to −0.18 eV. Within 1.5 eV of the Fermi level it is lowest (0.31) at +1.35 eV."]}, "run_times": {"this_property": ["Our DFT code, r²SCAN single point with density of states (6 atoms, 9×9×9 k-mesh, 17×17×17 k-mesh for the density of states, spin-polarised): 1.7 min on 4 vCPUs (Intel Xeon)."]}}